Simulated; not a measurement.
{"formula": "LuAl2", "space_group": "Fd-3m", "property": "plasma frequency and Fermi velocity", "method": {"name": "r²SCAN", "program": "The DFT code and BoltzTraP2 26.3.1", "known_error": "In our tests on 28 metals, its plasma frequencies missed the measured ones by 13% in the median and were mostly too high, most of all in the magnets Fe and FeSn, at 1.7 and 2.6 times the measured."}, "notes": ["BoltzTraP2 interpolated the bands from 72 irreducible k-points. The sums over the Fermi surface are at 300 K, without spin–orbit coupling. The plasma frequency is Drude's, unscreened. All electrons are taken to have one mean free path λ, which isn't calculated. Correlations that make electrons heavier are left out."], "caution": "The crystal's structure or ground state is in some doubt; see the notes after the results.", "values": {"plasma_frequency_eV": 4.31, "rms_fermi_velocity_1e5_m_per_s": 4.89, "resistivity_times_mean_free_path_1e-16_ohm_m2": 14.3}, "structure": {"origin_choice": 2, "cell": {"a": 7.703}, "sites": [["Lu", "8a", 0.125, 0.125, 0.125], ["Al", "16d", 0.5, 0.5, 0.5]], "relaxed_in": "r²SCAN", "starting_structure": "a calculated one from the Materials Project"}, "ground_state": {"method": "r²SCAN", "program": "dft", "energy_above_hull_meV_per_atom": 0, "magnetic_order": "none"}, "notes_on_the_results": {"notes": ["On their own k-mesh, these sums have 0.57 states per eV and atom at the Fermi level.", "The remaining notes are on the crystal's structure and ground state.", "Learned potentials relaxed some other structures of this formula and put them higher, and DFT didn't calculate them, so one may still be lower."]}, "run_times": {"this_property": ["r²SCAN single point with band energies, 3 runs (6 atoms, 7×7×7 k-mesh): from 7 s (bands at 35 k-points) to 26 s (bands at 320 k-points) on 4 vCPUs, summing to 41 s.", "BoltzTraP2, band interpolation and Boltzmann transport, 2 runs (6 atoms, 5 bands): 10 s (35 irreducible k-points) and 13 s (72 irreducible k-points) on 4 vCPUs (AMD EPYC).", "Together these used 4.3 vCPU-minutes."]}}